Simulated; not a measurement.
{"formula": "La4NiPt2", "space_group": "C2/m", "property": "orbital make-up of the electronic states", "method": {"name": "r²SCAN, with Löwdin's projections of the states", "program": "our DFT code", "known_error": "In our tests on 61 crystals, our DFT code and VASP agreed within 0.05 eV on a centre and 1 point on a share nine times in ten, but another choice of orbitals often changes a share by 10 to 60% of itself, and typically moves a centre by 0.1 eV, or by 0.3 for an early metal's d and 0.7 for a metal's p."}, "notes": ["Our DFT code projects the states on free atoms' orbitals, made orthogonal by Löwdin's method, and our own script averages over energy, so counts and shares are approximate.", "A shell's centre is the mean energy of the middle 80% of its filled states, over all its element's atoms, and its marks are the means around their 10% and 90% points. Its count includes its share of the bonds, so a formally empty shell has one too.", "Energies are from the Fermi level, and states are counted down to −12 eV, or −17 for La 5d. A shell may have gaps between its marks, so its centre is a mean and needn't be a level. Weight in a distant band can pull a mark far out, and the centre too.", "Densities of states are of both spins, and are converged to about 5%, except beside narrow peaks and in dips. Those at the Fermi level are averaged over about 0.1 eV, so beside a steep edge they take in its tail.", "The rest of the states lies in shells that aren't named, such as most elements' outer s, or in no orbital, as between the atoms. Most metals' empty p shells aren't projected on, so their neighbours' counts and shares take in part of that weight.", "The d shell of La is wide enough to take in part of the neighbours' states, so its weight in the filled states and at the Fermi level can be too high.", "The f shell of La is empty in the free atom, so its count is mixed in from other states, and its weight in the filled states and at the Fermi level depends much on the projection.", "These states are calculated without spin–orbit coupling, which would split Pt 5d."], "structure": {"cell": {"a": 14.501, "b": 4.371, "c": 7.396, "beta": 120.95}, "sites": [["La", "4i", 0.1466, 0, 0.7767], ["La", "4i", 0.397, 0, 0.7028], ["Ni", "2a", 0, 0, 0], ["Pt", "4i", 0.2166, 0, 0.2246]], "relaxed_in": "r²SCAN", "starting_structure": "a calculated one from the Alexandria database"}, "values": {"filled_shells": {"La 5d": {"electrons_per_atom": 2.1, "centre_eV": -2.09, "lower_mark_eV": -4.2, "upper_mark_eV": -0.3}, "La 4f": {"electrons_per_atom": 0.2, "centre_eV": -2.26, "lower_mark_eV": -4.0, "upper_mark_eV": -0.2}, "Ni 3d": {"electrons_per_atom": 8.9, "centre_eV": -1.8, "lower_mark_eV": -2.6, "upper_mark_eV": -1.3}, "Pt 5d": {"electrons_per_atom": 8.8, "centre_eV": -3.81, "lower_mark_eV": -4.3, "upper_mark_eV": -3.2}}, "states_at_the_fermi_level_per_eV_per_atom": 0.68, "mean_states_per_eV_per_atom_in_ranges_from_the_fermi_level": {"−1.5 to 0 eV": 0.74, "−0.3 to 0 eV": 0.72, "0 to 0.3 eV": 0.75, "0 to 1.5 eV": 1.24}, "shares_at_the_fermi_level_percent": {"La 5d": 65, "La 4f": 7, "Ni 3d": 5, "Pt 5d": 3, "the rest": 20}, "states_at_the_fermi_level_per_eV_per_atom_of_its_element": {"La 5d": 0.77, "La 4f": 0.083, "Ni 3d": 0.25, "Pt 5d": 0.071}}, "ground_state": {"method": "r²SCAN", "program": "our DFT code", "energy_above_hull_meV_per_atom": 57, "magnetic_order": "none"}, "notes_on_the_results": {"notes": ["Within 1.5 eV of the Fermi level the density of states, per eV and atom and averaged over about 0.1 eV, is highest (1.68) at +1.10 eV. Within 1.5 eV of the Fermi level it is lowest (0.45) at −0.80 eV."]}, "run_times": {"this_property": ["Our DFT code, r²SCAN single point with density of states (7 atoms, 486 k-points, 2,816-point k-mesh for the density of states): 54 s on 16 vCPUs (AMD EPYC)."]}}